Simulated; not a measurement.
{"formula": "Fr2KLuCl6", "space_group": "Fm-3m", "property": "band gap", "method": {"name": "HSE06, without phonons or spin–orbit coupling, but for the values that name the coupling", "program": "dft"}, "notes": ["The change that spin–orbit coupling makes to the gap is from HSE06 made self-consistent with it.", "The remaining notes are on the crystal's structure and ground state.", "Nearly all the compounds of Fr from which the hull is built are copies of like elements' compounds, so a missing competing phase is likelier than usual."], "values": {"band_gap_eV": 6.44, "gap_type": "direct", "valence_top_at": "Γ", "conduction_bottom_at": "Γ", "least_direct_gap_eV": 6.44, "band_gap_with_spin_orbit_eV": 6.42, "least_direct_gap_with_spin_orbit_eV": 6.42}, "structure": {"cell": {"a": 11.01}, "sites": [["Fr", "8c", 0.25, 0.25, 0.25], ["K", "4a", 0, 0, 0], ["Lu", "4b", 0.5, 0.5, 0.5], ["Cl", "24e", 0.267, 0, 0]], "relaxed_in": "r²SCAN+rVV10", "starting_structure": "a guess, made by putting other elements into another crystal's structure, with its cell estimated from like compounds, by learned potentials and a fit to DFT's volumes"}, "ground_state": {"method": "r²SCAN+rVV10", "program": "dft", "energy_above_hull_meV_per_atom": 0, "band_gap_eV": 5.74, "band_gap_with_spin_orbit_eV": 5.72, "magnetic_order": "none"}, "notes_on_the_results": {"on_the_method": {"known_error": "In our tests on 19 halides to which it gave over 6 eV, HSE06 was 2 eV narrower than the measured gap on average."}}, "run_times": {"this_property": ["HSE06 single point with band energies (10 atoms, 16 k-points, bands at 2 k-points): 15 s on 16 vCPUs (Intel Xeon).", "HSE06 single point (10 atoms, 16 k-points): 14 s on 16 vCPUs (Intel Xeon).", "HSE06+SOC single point (10 atoms, 16 k-points): 2.1 min on 32 vCPUs (Intel Xeon).", "Together these used 74 vCPU-minutes."]}}